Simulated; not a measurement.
{"formula": "La3MoO7", "space_group": "Pmn2_1", "property": "infrared spectrum", "method": {"name": "r²SCAN+U (U = 2.7 eV on Mo), from the harmonic vibrations at Γ and the Born charges, with those charges from Berry phases, and with the electronic permittivity in PBEsol+U (U = 4.38 eV on Mo)", "program": "dft", "known_error": "In our tests of r²SCAN on 200 measured infrared and Raman lines of 41 crystals, half of the frequencies were within 1.6% and nine in ten within 7%, soft ones worst, but no intensity was compared with a measurement; none of those tests was on a magnet."}, "notes": ["By symmetry, the optical modes are 30A2, seen in Raman spectra alone; and 35A1 + 29B1 + 35B2, seen in both Raman and infrared spectra.", "Only a few kinds of bond are examined in naming a mode's motion, so it may also stretch others.", "The lines are at their harmonic, transverse frequencies, and a negative one is imaginary. Stability away from Γ wasn't calculated. Intensities are areas, averaged over directions and for a mole of the formula as it's written. A relative one has the largest as 100, and is null where symmetry forbids the line. Brackets give the direction of the field that is absorbed. Only the main shares of the kinetic energy are given.", "The remaining notes are on the crystal's structure and ground state.", "The gap in r²SCAN+U may be too narrow, but a U on Mo or W can also open a gap in a crystal that is really a metal.", "r²SCAN+U can choose the wrong magnetic order, or give one to a crystal that really has none.", "A U can give moments to a compound with one d electron that really has none, as it does the metal SrVO₃, and VO₂, whose ions really pair.", "With a U, an order of the d orbitals can distort a crystal far more than it really does."], "caution": "Some of these results are doubtful; see the notes after them.", "values": {"infrared_active_lines": 99, "strongest_line_cm-1": null, "as_calculated_for_the_unstable_structure": {"strongest_line_cm-1": 243, "its_intensity_km_per_mol": 1548, "total_intensity_km_per_mol": 14172, "highest_polar_longitudinal_frequency_cm-1": 732, "lines": [{"frequency_cm-1": -433, "symmetry": "A2", "relative_intensity": null, "raman_active": true, "kinetic_energy": "O 92%", "motion": "stretches Mo–O"}, {"frequency_cm-1": -427, "symmetry": "B1 (∥ a)", "relative_intensity": 21, "raman_active": true, "kinetic_energy": "O 99%", "motion": "stretches Mo–O"}, {"frequency_cm-1": 26, "symmetry": "A2", "relative_intensity": null, "raman_active": true, "kinetic_energy": "O 60%, La 40%"}, {"frequency_cm-1": 62, "symmetry": "B1 (∥ a)", "relative_intensity": 10, "raman_active": true, "kinetic_energy": "La 60%, O 30%"}, {"frequency_cm-1": 70, "symmetry": "A1 (∥ c)", "relative_intensity": 3, "raman_active": true, "kinetic_energy": "La 92%"}, {"frequency_cm-1": 71, "symmetry": "B2 (∥ b)", "relative_intensity": 0, "raman_active": true, "kinetic_energy": "La 93%"}, {"frequency_cm-1": 75, "symmetry": "A2", "relative_intensity": null, "raman_active": true, "kinetic_energy": "La 93%"}, {"frequency_cm-1": 79, "symmetry": "A2", "relative_intensity": null, "raman_active": true, "kinetic_energy": "La 90%"}, {"frequency_cm-1": 81, "symmetry": "A1 (∥ c)", "relative_intensity": 0, "raman_active": true, "kinetic_energy": "La 94%"}, {"frequency_cm-1": 82, "symmetry": "B1 (∥ a)", "relative_intensity": 2, "raman_active": true, "kinetic_energy": "La 75%, O 23%"}, {"frequency_cm-1": 83, "symmetry": "A1 (∥ c)", "relative_intensity": 0, "raman_active": true, "kinetic_energy": "La 89%"}, {"frequency_cm-1": 84, "symmetry": "A2", "relative_intensity": null, "raman_active": true, "kinetic_energy": "La 53%, O 46%"}, {"frequency_cm-1": 85, "symmetry": "B2 (∥ b)", "relative_intensity": 0, "raman_active": true, "kinetic_energy": "La 70%, Mo 20%"}, {"frequency_cm-1": 88, "symmetry": "B1 (∥ a)", "relative_intensity": 1, "raman_active": true, "kinetic_energy": "La 78%"}, {"frequency_cm-1": 89, "symmetry": "A2", "relative_intensity": null, "raman_active": true, "kinetic_energy": "La 78%, O 20%"}, {"frequency_cm-1": 90, "symmetry": "A1 (∥ c)", "relative_intensity": 0, "raman_active": true, "kinetic_energy": "La 85%"}, {"frequency_cm-1": 94, "symmetry": "A1 (∥ c)", "relative_intensity": 1, "raman_active": true, "kinetic_energy": "La 94%"}, {"frequency_cm-1": 104, "symmetry": "B2 (∥ b)", "relative_intensity": 0, "raman_active": true, "kinetic_energy": "La 91%"}, {"frequency_cm-1": 106, "symmetry": "B2 (∥ b)", "relative_intensity": 0, "raman_active": true, "kinetic_energy": "La 46%, O 31%, Mo 23%"}, {"frequency_cm-1": 110, "symmetry": "B1 (∥ a)", "relative_intensity": 0, "raman_active": true, "kinetic_energy": "La 55%, O 42%"}, {"frequency_cm-1": 112, "symmetry": "B2 (∥ b)", "relative_intensity": 0, "raman_active": true, "kinetic_energy": "La 74%"}, {"frequency_cm-1": 112, "symmetry": "A1 (∥ c)", "relative_intensity": 8, "raman_active": true, "kinetic_energy": "La 70%, Mo 21%"}, {"frequency_cm-1": 118, "symmetry": "A2", "relative_intensity": null, "raman_active": true, "kinetic_energy": "La 81%"}, {"frequency_cm-1": 122, "symmetry": "B1 (∥ a)", "relative_intensity": 0, "raman_active": true, "kinetic_energy": "La 69%, O 26%"}, {"frequency_cm-1": 122, "symmetry": "A1 (∥ c)", "relative_intensity": 31, "raman_active": true, "kinetic_energy": "La 53%, O 32%"}, {"frequency_cm-1": 125, "symmetry": "B1 (∥ a)", "relative_intensity": 13, "raman_active": true, "kinetic_energy": "La 54%, O 39%"}, {"frequency_cm-1": 131, "symmetry": "A2", "relative_intensity": null, "raman_active": true, "kinetic_energy": "La 68%, O 32%"}, {"frequency_cm-1": 133, "symmetry": "A1 (∥ c)", "relative_intensity": 1, "raman_active": true, "kinetic_energy": "Mo 50%, La 39%"}, {"frequency_cm-1": 134, "symmetry": "A1 (∥ c)", "relative_intensity": 2, "raman_active": true, "kinetic_energy": "La 57%, O 22%, Mo 21%"}, {"frequency_cm-1": 135, "symmetry": "B2 (∥ b)", "relative_intensity": 3, "raman_active": true, "kinetic_energy": "O 50%, La 26%, Mo 24%"}, {"frequency_cm-1": 137, "symmetry": "A1 (∥ c)", "relative_intensity": 0, "raman_active": true, "kinetic_energy": "La 74%, Mo 19%"}, {"frequency_cm-1": 137, "symmetry": "B1 (∥ a)", "relative_intensity": 6, "raman_active": true, "kinetic_energy": "La 63%, O 28%"}, {"frequency_cm-1": 140, "symmetry": "B2 (∥ b)", "relative_intensity": 1, "raman_active": true, "kinetic_energy": "La 67%, O 23%"}, {"frequency_cm-1": 140, "symmetry": "A1 (∥ c)", "relative_intensity": 19, "raman_active": true, "kinetic_energy": "O 55%, La 29%, Mo 16%"}, {"frequency_cm-1": 144, "symmetry": "A2", "relative_intensity": null, "raman_active": true, "kinetic_energy": "La 58%, O 34%"}, {"frequency_cm-1": 146, "symmetry": "B2 (∥ b)", "relative_intensity": 4, "raman_active": true, "kinetic_energy": "Mo 51%, La 41%"}, {"frequency_cm-1": 152, "symmetry": "A2", "relative_intensity": null, "raman_active": true, "kinetic_energy": "La 87%"}, {"frequency_cm-1": 165, "symmetry": "B2 (∥ b)", "relative_intensity": 0, "raman_active": true, "kinetic_energy": "La 90%"}, {"frequency_cm-1": 167, "symmetry": "B2 (∥ b)", "relative_intensity": 0, "raman_active": true, "kinetic_energy": "La 92%"}, {"frequency_cm-1": 171, "symmetry": "A2", "relative_intensity": null, "raman_active": true, "kinetic_energy": "Mo 54%, O 28%, La 18%"}, {"frequency_cm-1": 179, "symmetry": "B1 (∥ a)", "relative_intensity": 10, "raman_active": true, "kinetic_energy": "La 67%, O 28%"}, {"frequency_cm-1": 183, "symmetry": "A2", "relative_intensity": null, "raman_active": true, "kinetic_energy": "La 71%, O 25%"}, {"frequency_cm-1": 187, "symmetry": "B1 (∥ a)", "relative_intensity": 27, "raman_active": true, "kinetic_energy": "La 44%, O 42%"}, {"frequency_cm-1": 188, "symmetry": "B2 (∥ b)", "relative_intensity": 0, "raman_active": true, "kinetic_energy": "La 86%"}, {"frequency_cm-1": 189, "symmetry": "A1 (∥ c)", "relative_intensity": 0, "raman_active": true, "kinetic_energy": "La 91%"}, {"frequency_cm-1": 199, "symmetry": "A2", "relative_intensity": null, "raman_active": true, "kinetic_energy": "O 55%, Mo 35%"}, {"frequency_cm-1": 213, "symmetry": "B1 (∥ a)", "relative_intensity": 0, "raman_active": true, "kinetic_energy": "O 50%, Mo 35%"}, {"frequency_cm-1": 217, "symmetry": "B2 (∥ b)", "relative_intensity": 2, "raman_active": true, "kinetic_energy": "La 54%, O 40%"}, {"frequency_cm-1": 227, "symmetry": "B1 (∥ a)", "relative_intensity": 1, "raman_active": true, "kinetic_energy": "La 77%, O 22%"}, {"frequency_cm-1": 227, "symmetry": "A1 (∥ c)", "relative_intensity": 0, "raman_active": true, "kinetic_energy": "O 83%"}, {"frequency_cm-1": 232, "symmetry": "B2 (∥ b)", "relative_intensity": 3, "raman_active": true, "kinetic_energy": "O 59%, La 32%"}, {"frequency_cm-1": 236, "symmetry": "A2", "relative_intensity": null, "raman_active": true, "kinetic_energy": "O 94%"}, {"frequency_cm-1": 236, "symmetry": "B1 (∥ a)", "relative_intensity": 7, "raman_active": true, "kinetic_energy": "O 88%"}, {"frequency_cm-1": 243, "symmetry": "B2 (∥ b)", "relative_intensity": 100, "raman_active": true, "kinetic_energy": "O 83%"}, {"frequency_cm-1": 245, "symmetry": "A2", "relative_intensity": null, "raman_active": true, "kinetic_energy": "O 85%"}, {"frequency_cm-1": 245, "symmetry": "A1 (∥ c)", "relative_intensity": 5, "raman_active": true, "kinetic_energy": "O 85%"}, {"frequency_cm-1": 247, "symmetry": "B1 (∥ a)", "relative_intensity": 4, "raman_active": true, "kinetic_energy": "O 98%"}, {"frequency_cm-1": 251, "symmetry": "B2 (∥ b)", "relative_intensity": 10, "raman_active": true, "kinetic_energy": "O 60%, Mo 35%"}, {"frequency_cm-1": 253, "symmetry": "A2", "relative_intensity": null, "raman_active": true, "kinetic_energy": "O 77%, Mo 16%"}, {"frequency_cm-1": 257, "symmetry": "A1 (∥ c)", "relative_intensity": 5, "raman_active": true, "kinetic_energy": "O 73%, Mo 20%"}, {"frequency_cm-1": 260, "symmetry": "B2 (∥ b)", "relative_intensity": 11, "raman_active": true, "kinetic_energy": "O 63%, Mo 25%"}, {"frequency_cm-1": 264, "symmetry": "A1 (∥ c)", "relative_intensity": 5, "raman_active": true, "kinetic_energy": "O 51%, Mo 42%"}, {"frequency_cm-1": 269, "symmetry": "B1 (∥ a)", "relative_intensity": 0, "raman_active": true, "kinetic_energy": "O 94%"}, {"frequency_cm-1": 271, "symmetry": "A2", "relative_intensity": null, "raman_active": true, "kinetic_energy": "O 97%"}, {"frequency_cm-1": 273, "symmetry": "B1 (∥ a)", "relative_intensity": 93, "raman_active": true, "kinetic_energy": "O 68%, La 23%"}, {"frequency_cm-1": 276, "symmetry": "B1 (∥ a)", "relative_intensity": 2, "raman_active": true, "kinetic_energy": "O 91%"}, {"frequency_cm-1": 285, "symmetry": "B2 (∥ b)", "relative_intensity": 30, "raman_active": true, "kinetic_energy": "O 65%, Mo 32%"}, {"frequency_cm-1": 286, "symmetry": "A1 (∥ c)", "relative_intensity": 0, "raman_active": true, "kinetic_energy": "O 60%, Mo 35%"}, {"frequency_cm-1": 288, "symmetry": "B1 (∥ a)", "relative_intensity": 16, "raman_active": true, "kinetic_energy": "O 96%"}, {"frequency_cm-1": 295, "symmetry": "A2", "relative_intensity": null, "raman_active": true, "kinetic_energy": "O 94%"}, {"frequency_cm-1": 295, "symmetry": "A1 (∥ c)", "relative_intensity": 4, "raman_active": true, "kinetic_energy": "O 89%"}, {"frequency_cm-1": 297, "symmetry": "A2", "relative_intensity": null, "raman_active": true, "kinetic_energy": "O 95%"}, {"frequency_cm-1": 300, "symmetry": "B1 (∥ a)", "relative_intensity": 0, "raman_active": true, "kinetic_energy": "O 89%"}, {"frequency_cm-1": 308, "symmetry": "A2", "relative_intensity": null, "raman_active": true, "kinetic_energy": "O 96%"}, {"frequency_cm-1": 313, "symmetry": "B2 (∥ b)", "relative_intensity": 0, "raman_active": true, "kinetic_energy": "O 91%"}, {"frequency_cm-1": 318, "symmetry": "B1 (∥ a)", "relative_intensity": 23, "raman_active": true, "kinetic_energy": "O 95%"}, {"frequency_cm-1": 321, "symmetry": "B1 (∥ a)", "relative_intensity": 2, "raman_active": true, "kinetic_energy": "O 97%"}, {"frequency_cm-1": 322, "symmetry": "A2", "relative_intensity": null, "raman_active": true, "kinetic_energy": "O 92%"}, {"frequency_cm-1": 324, "symmetry": "B2 (∥ b)", "relative_intensity": 52, "raman_active": true, "kinetic_energy": "O 78%, Mo 18%"}, {"frequency_cm-1": 326, "symmetry": "A1 (∥ c)", "relative_intensity": 41, "raman_active": true, "kinetic_energy": "O 74%, Mo 19%"}, {"frequency_cm-1": 334, "symmetry": "A1 (∥ c)", "relative_intensity": 66, "raman_active": true, "kinetic_energy": "O 82%"}, {"frequency_cm-1": 337, "symmetry": "A2", "relative_intensity": null, "raman_active": true, "kinetic_energy": "O 90%"}, {"frequency_cm-1": 338, "symmetry": "A2", "relative_intensity": null, "raman_active": true, "kinetic_energy": "O 95%"}, {"frequency_cm-1": 339, "symmetry": "B1 (∥ a)", "relative_intensity": 0, "raman_active": true, "kinetic_energy": "O 86%"}, {"frequency_cm-1": 344, "symmetry": "B2 (∥ b)", "relative_intensity": 5, "raman_active": true, "kinetic_energy": "O 69%, Mo 25%"}, {"frequency_cm-1": 349, "symmetry": "A1 (∥ c)", "relative_intensity": 2, "raman_active": true, "kinetic_energy": "O 95%"}, {"frequency_cm-1": 352, "symmetry": "A2", "relative_intensity": null, "raman_active": true, "kinetic_energy": "O 97%"}, {"frequency_cm-1": 356, "symmetry": "B1 (∥ a)", "relative_intensity": 0, "raman_active": true, "kinetic_energy": "O 94%"}, {"frequency_cm-1": 356, "symmetry": "A1 (∥ c)", "relative_intensity": 36, "raman_active": true, "kinetic_energy": "O 90%"}, {"frequency_cm-1": 359, "symmetry": "B2 (∥ b)", "relative_intensity": 3, "raman_active": true, "kinetic_energy": "O 81%"}, {"frequency_cm-1": 369, "symmetry": "A2", "relative_intensity": null, "raman_active": true, "kinetic_energy": "O 95%"}, {"frequency_cm-1": 373, "symmetry": "B2 (∥ b)", "relative_intensity": 0, "raman_active": true, "kinetic_energy": "O 96%"}, {"frequency_cm-1": 374, "symmetry": "B2 (∥ b)", "relative_intensity": 0, "raman_active": true, "kinetic_energy": "O 98%"}, {"frequency_cm-1": 381, "symmetry": "A1 (∥ c)", "relative_intensity": 0, "raman_active": true, "kinetic_energy": "O 94%"}, {"frequency_cm-1": 386, "symmetry": "B1 (∥ a)", "relative_intensity": 23, "raman_active": true, "kinetic_energy": "O 76%, Mo 21%"}, {"frequency_cm-1": 387, "symmetry": "A2", "relative_intensity": null, "raman_active": true, "kinetic_energy": "O 97%"}, {"frequency_cm-1": 395, "symmetry": "A1 (∥ c)", "relative_intensity": 5, "raman_active": true, "kinetic_energy": "O 85%"}, {"frequency_cm-1": 396, "symmetry": "B2 (∥ b)", "relative_intensity": 3, "raman_active": true, "kinetic_energy": "O 97%"}, {"frequency_cm-1": 398, "symmetry": "A1 (∥ c)", "relative_intensity": 0, "raman_active": true, "kinetic_energy": "O 88%"}, {"frequency_cm-1": 404, "symmetry": "B1 (∥ a)", "relative_intensity": 2, "raman_active": true, "kinetic_energy": "O 95%"}, {"frequency_cm-1": 405, "symmetry": "B2 (∥ b)", "relative_intensity": 0, "raman_active": true, "kinetic_energy": "O 88%"}, {"frequency_cm-1": 412, "symmetry": "A1 (∥ c)", "relative_intensity": 0, "raman_active": true, "kinetic_energy": "O 98%"}, {"frequency_cm-1": 422, "symmetry": "A1 (∥ c)", "relative_intensity": 15, "raman_active": true, "kinetic_energy": "O 93%"}, {"frequency_cm-1": 423, "symmetry": "A2", "relative_intensity": null, "raman_active": true, "kinetic_energy": "O 95%"}, {"frequency_cm-1": 430, "symmetry": "B2 (∥ b)", "relative_intensity": 19, "raman_active": true, "kinetic_energy": "O 89%", "motion": "stretches Mo–O"}, {"frequency_cm-1": 436, "symmetry": "B1 (∥ a)", "relative_intensity": 32, "raman_active": true, "kinetic_energy": "O 90%", "motion": "stretches Mo–O"}, {"frequency_cm-1": 447, "symmetry": "B2 (∥ b)", "relative_intensity": 0, "raman_active": true, "kinetic_energy": "O 83%"}, {"frequency_cm-1": 458, "symmetry": "A2", "relative_intensity": null, "raman_active": true, "kinetic_energy": "O 93%", "motion": "stretches Mo–O"}, {"frequency_cm-1": 467, "symmetry": "B2 (∥ b)", "relative_intensity": 1, "raman_active": true, "kinetic_energy": "O 99%"}, {"frequency_cm-1": 473, "symmetry": "A1 (∥ c)", "relative_intensity": 1, "raman_active": true, "kinetic_energy": "O 89%", "motion": "stretches Mo–O"}, {"frequency_cm-1": 480, "symmetry": "A1 (∥ c)", "relative_intensity": 0, "raman_active": true, "kinetic_energy": "O 96%"}, {"frequency_cm-1": 493, "symmetry": "B1 (∥ a)", "relative_intensity": 0, "raman_active": true, "kinetic_energy": "O 91%", "motion": "stretches Mo–O"}, {"frequency_cm-1": 500, "symmetry": "A2", "relative_intensity": null, "raman_active": true, "kinetic_energy": "O 96%"}, {"frequency_cm-1": 507, "symmetry": "B2 (∥ b)", "relative_intensity": 1, "raman_active": true, "kinetic_energy": "O 100%"}, {"frequency_cm-1": 512, "symmetry": "A1 (∥ c)", "relative_intensity": 10, "raman_active": true, "kinetic_energy": "O 94%"}, {"frequency_cm-1": 516, "symmetry": "A1 (∥ c)", "relative_intensity": 5, "raman_active": true, "kinetic_energy": "O 97%"}, {"frequency_cm-1": 522, "symmetry": "B1 (∥ a)", "relative_intensity": 24, "raman_active": true, "kinetic_energy": "O 99%"}, {"frequency_cm-1": 528, "symmetry": "B2 (∥ b)", "relative_intensity": 1, "raman_active": true, "kinetic_energy": "O 92%"}, {"frequency_cm-1": 539, "symmetry": "B2 (∥ b)", "relative_intensity": 44, "raman_active": true, "kinetic_energy": "O 99%", "motion": "stretches Mo–O"}, {"frequency_cm-1": 543, "symmetry": "A1 (∥ c)", "relative_intensity": 1, "raman_active": true, "kinetic_energy": "O 99%", "motion": "stretches Mo–O"}, {"frequency_cm-1": 570, "symmetry": "B2 (∥ b)", "relative_intensity": 0, "raman_active": true, "kinetic_energy": "O 97%", "motion": "stretches Mo–O"}, {"frequency_cm-1": 585, "symmetry": "A1 (∥ c)", "relative_intensity": 14, "raman_active": true, "kinetic_energy": "O 97%", "motion": "stretches Mo–O"}, {"frequency_cm-1": 588, "symmetry": "B1 (∥ a)", "relative_intensity": 7, "raman_active": true, "kinetic_energy": "O 94%", "motion": "stretches Mo–O"}, {"frequency_cm-1": 630, "symmetry": "B2 (∥ b)", "relative_intensity": 0, "raman_active": true, "kinetic_energy": "O 93%", "motion": "stretches Mo–O"}, {"frequency_cm-1": 653, "symmetry": "A2", "relative_intensity": null, "raman_active": true, "kinetic_energy": "O 83%", "motion": "stretches Mo–O"}, {"frequency_cm-1": 702, "symmetry": "A1 (∥ c)", "relative_intensity": 0, "raman_active": true, "kinetic_energy": "O 99%", "motion": "stretches Mo–O"}, {"frequency_cm-1": 707, "symmetry": "B2 (∥ b)", "relative_intensity": 0, "raman_active": true, "kinetic_energy": "O 98%", "motion": "stretches Mo–O"}, {"frequency_cm-1": 728, "symmetry": "A1 (∥ c)", "relative_intensity": 2, "raman_active": true, "kinetic_energy": "O 100%", "motion": "stretches Mo–O"}, {"frequency_cm-1": 732, "symmetry": "B2 (∥ b)", "relative_intensity": 0, "raman_active": true, "kinetic_energy": "O 99%", "motion": "stretches Mo–O"}]}}, "structure": {"cell": {"a": 11.149, "b": 7.716, "c": 7.625}, "sites": [["La", "2a", 0, 0.2414, 0], ["La", "2a", 0, 0.7419, 0.0624], ["La", "4b", 0.2216, 0.499, 0.73], ["La", "4b", 0.2244, 0.9982, 0.3407], ["Mo", "2a", 0, 0.2534, 0.5319], ["Mo", "2a", 0, 0.7527, 0.5366], ["O", "2a", 0, 0.0043, 0.4631], ["O", "2a", 0, 0.5037, 0.6081], ["O", "4b", 0.12, 0.7139, 0.344], ["O", "4b", 0.1214, 0.2148, 0.7324], ["O", "4b", 0.1259, 0.7906, 0.7065], ["O", "4b", 0.1311, 0.4956, 0.0109], ["O", "4b", 0.1316, 0.9974, 0.0641], ["O", "4b", 0.1336, 0.2922, 0.3842]], "relaxed_in": "r²SCAN+U (U = 2.7 eV on Mo)", "starting_structure": "a calculated one from the Materials Project"}, "ground_state": {"method": "r²SCAN+U", "program": "dft", "energy_above_hull_meV_per_atom": 6, "magnetic_order": "ferromagnetic", "kind_of_order_is_decided_in_this_method": false}, "notes_on_the_results": {"notes": ["HSE06 gave no electronic permittivity. One of its runs stopped before its end. So PBEsol stood in for HSE06, with a U of 4.38 eV on Mo. In our tests PBEsol+U's value was 8 to 34% above HSE06's in seven magnets, and 81% in one with a narrow gap, so it doesn't compare well with another crystal's in HSE06.", "The second strongest line, at 273 cm⁻¹, is 93% as strong as the strongest, so a small error could make them change places. No line or strength counts as a value, since the structure is unstable.", "The Born charges, as means over directions and each element's atoms, are 4.26 for La, 6.73 for Mo and −2.79 for O. A line's dipole needn't follow from the mean Born charges, since their principal values run from −5.58 to −1.36 for O.", "An imaginary frequency means that in r²SCAN+U the crystal would distort along that vibration. Moving the atoms along the vibration at 433i cm⁻¹ would lower the space group to P2_1.", "The remaining notes are on the crystal's structure and ground state.", "The crystal's relaxation began in space group Pnma with 44 atoms in the primitive cell, and didn't keep that symmetry.", "The crystal lies 6 meV per atom above another structure of this formula, one from the Materials Project in space group P2_12_12_1.", "The magnetic order is undecided, since the lowest states are too close to rank with confidence.", "The gap depends on the order: in r²SCAN+U and on the same k-points, another state, with opposed spins and no net moment, has a gap that is 0.10 eV wider."]}, "run_times": {"this_property": ["r²SCAN+U finite-difference Γ-point phonons with their ground state (44 atoms, 36 k-points, spin-polarised): 2.6 h on 16 vCPUs (AMD EPYC).", "r²SCAN+U single point with Berry-phase polarisation, 73 runs (44 atoms, 100 k-points, spin-polarised): 6.3 to 14 min each on 32 vCPUs (AMD EPYC), summing to 12 h.", "HSE06 single point (44 atoms, 18 k-points, spin-polarised): 31 min on 16 vCPUs (AMD EPYC).", "HSE06 DFPT permittivity and Born charges with their ground state, unfinished (44 atoms, 18 k-points, spin-polarised): 10 h on 32 vCPUs (AMD EPYC).", "PBEsol+U single point, 2 runs (44 atoms, 18 k-points, spin-polarised): 92 s to 2.6 min each on 4 vCPUs (AMD EPYC).", "PBEsol+U single point (44 atoms, 72 k-points, spin-polarised): 89 s on 16 vCPUs (AMD EPYC).", "PBEsol+U search for the lowest filling of the orbitals (44 atoms, 4 k-points, spin-polarised, light settings): 18 min on 4 vCPUs (AMD EPYC).", "PBEsol+U single point with band energies, 2 runs (44 atoms, 72 k-points, spin-polarised): 1.7 min (bands at 4 k-points) and 2.5 min (bands at 54 k-points) on 16 vCPUs (AMD EPYC).", "PBEsol+U DFPT permittivity and Born charges with their ground state (44 atoms, 36 k-points, 144-point k-mesh for the field's response in a reduced basis, spin-polarised): 15 min on 32 vCPUs (AMD EPYC).", "Together these used 760 vCPU-hours."]}}